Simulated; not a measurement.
{"formula": "HfZr5Ti2", "space_group": "Immm", "property": "plasma frequency and Fermi velocity", "method": {"name": "r²SCAN", "program": "The DFT code and BoltzTraP2 26.3.1", "known_error": "In our tests on 28 metals, its plasma frequencies missed the measured ones by 13% in the median and were mostly too high, most of all in the magnets Fe and FeSn, at 1.7 and 2.6 times the measured."}, "notes": ["BoltzTraP2 interpolated the bands from 1364 irreducible k-points. The sums over the Fermi surface are at 300 K, without spin–orbit coupling. The plasma frequency is Drude's, unscreened. All electrons are taken to have one mean free path λ, which isn't calculated. Correlations that make electrons heavier are left out."], "structure": {"cell": {"a": 3.106, "b": 9.695, "c": 11.578}, "sites": [["Hf", "2a", 0, 0, 0], ["Zr", "2d", 0.5, 0, 0.5], ["Zr", "8l", 0, 0.2391, 0.3698], ["Ti", "4j", 0.5, 0, 0.2423]], "relaxed_in": "r²SCAN", "starting_structure": "a calculated one from the Alexandria database"}, "values": {"plasma_frequency_eV": 2.73, "rms_fermi_velocity_1e5_m_per_s": 2.35, "resistivity_times_mean_free_path_1e-16_ohm_m2": 17.5, "lowest_plasma_frequency_eV": 2.38, "highest_plasma_frequency_eV": 2.9, "resistivity_times_mean_free_path_along_best_axis_1e-16_ohm_m2": 16.1, "resistivity_times_mean_free_path_along_worst_axis_1e-16_ohm_m2": 20.6}, "ground_state": {"method": "r²SCAN", "program": "dft", "energy_above_hull_meV_per_atom": 76, "magnetic_order": "none"}, "notes_on_the_results": {"notes": ["The plasma frequency is 2.90 eV along b, 2.87 along a and 2.38 along c, with a root mean square of 2.73. On their own k-mesh, these sums have 1.12 states per eV and atom at the Fermi level.", "The resistivity times λ is 16.1 × 10⁻¹⁶ Ω m² along b, 16.5 along a and 20.6 along c, with a harmonic mean of 17.5."]}, "run_times": {"this_property": ["r²SCAN single point with band energies (8 atoms, 324 k-points, bands at 87 k-points): 24 s on 4 vCPUs (AMD EPYC).", "r²SCAN single point with band energies, 6 runs (8 atoms, 324 k-points): from 11 s (bands at 549 k-points) to 28 s (bands at 1,364 k-points) on 16 vCPUs (AMD EPYC), summing to 95 s.", "BoltzTraP2, band interpolation and Boltzmann transport, 4 runs (8 atoms): from 5 s (10 bands, 87 irreducible k-points) to 13 s (11 bands, 1,364 irreducible k-points) on 4 vCPUs (AMD EPYC), summing to 29 s.", "Together these used 29 vCPU-minutes."]}}